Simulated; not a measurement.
{"material": "P2₁3 RhSi(110) on P6₃/mcm Hf₅Al₃N(10-10)", "family": "joints between two conductors", "design": {"substrate": "Hf5Al3N", "film": "RhSi", "fit": 1}, "method": "One abrupt interface between two stoichiometric slabs in vacuum, at 0 K, with the film strained to the substrate. Indices are on the axes of each space group's standard setting. Each crystal was relaxed beforehand in r²SCAN+rVV10 in VASP. The learned potential PET-MAD ranked its faces and endings, and with D3 chose the arrangement, and but for magnetic metals and some other magnets set the film's thinning and inner displacements and each slab's far face, which DFT holds as they are. r²SCAN+rVV10 in our DFT code (PAW, 480 eV, dipole correction) relaxed up to 6 Å on each side of the interface, and the same atoms of each slab alone, for up to three pairs of endings. The values are those of the pair with the highest work of separation less the cost of its two cuts, which is the potential's less what the bare slabs gain in DFT.", "check_against_measurements": {"summary": "The works were compared with published values for 30 pairs. The 6 pairs of solid elements, whose values rest on estimated surface energies, were 0.27 J/m² off (root mean square), but the 24 of a metal on a carbide, nitride or boride, mostly measured as liquid drops and then raised by 28% (the median by which the solid metals' calculated surface energies exceed their liquids' measured surface tensions), were 1.3 J/m² too high on average, and their differences hardly beat predicting none (1.15 against 1.26 J/m²). The work functions of 41 faces, nearly all of elements, were 0.31 eV off, and 0.11 eV too low on average. Works between other compounds, and the distance, are unchecked. About a fifth of the library was added after this comparison: most of its magnets, ordered alloys and semimetals, every crystal of over 24 atoms, and those with Pr, Nd or a noble gas.", "properties": {"work of separation": {"bar": "missed, with an error in a change of 1.18 J/m², against a bar of 0.45 and 1.44 for predicting no change", "least_change_taken_as_resolved": "1.45 J/m²"}, "contact potential": {"bar": "missed, with an error in a change of 0.41 eV, against a bar of 0.30 and 0.82 for predicting no change", "least_change_taken_as_resolved": "0.45 eV"}}}, "warnings": ["Nothing tests how far the two crystals would react in time, or whether this interface could be grown. Other faces, endings or oxygen contents can give very different values."], "caution": "Some of these results are doubtful; see the notes after them.", "substrate": {"formula": "Hf5Al3N", "space_group": "P6_3/mcm", "lattice_lengths_A": [8.031, 8.031, 5.629], "face": "(10-10)", "cells_in_the_ending": 1, "outer_planes_before_relaxing": "Al₂, Hf₂ at 0.5 Å, Hf₂ at 1.2 Å, Hf₂Al₂N₂ at 2.8 Å", "on_the_relaxed_bare_face": "each element's outermost atom lies at a depth of 0.0 Å for Al, 0.6 Å for Hf and 2.9 Å for N", "bare_work_function_eV": 4.7}, "film": {"formula": "RhSi", "space_group": "P2_13", "lattice_lengths_A": [4.678, 4.678, 4.678], "face": "(110)", "cells_in_the_ending": 1, "outer_planes_before_relaxing": "Si, RhSi at 0.6 Å, Rh at 1.2 Å, Rh at 1.6 Å", "on_the_relaxed_bare_face": "each element's outermost atom lies at a depth of 0.0 Å for Si and 0.6 Å for Rh", "note": "The lattice lengths are the unstrained crystal's, and the bare levels the strained film's.", "bare_work_function_eV": 5.11}, "fit": "3 cells of RhSi(110) on 2 of Hf₅Al₃N(10-10), with [1-11] along [1-210], in 90.4 Å² and 168 atoms; the film is strained by −0.9% and −1.8% in the plane and +1.4% along its normal", "values": {"work_of_separation_J_per_m2": 3.44, "shortest_distance_across_A": 2.44, "contact_potential_eV": 0.4}, "standard_errors": {}, "definitions": {"work_of_separation_J_per_m2": "The energy to part the interface into two relaxed slabs, with the film still strained.", "shortest_distance_across_A": "The shortest distance between an atom of the substrate and one of the film.", "contact_potential_eV": "The film's work function less the substrate's, on the bare faces that join."}, "search": ["the learned potential PET-MAD, with D3's dispersion, relaxed 32 placings, and has a work of separation of 3.79 J/m² for this one", "Hf₅Al₃N ends, before relaxing and in one cell of its face, in Al₂, Hf₂ at 0.5 Å, Hf₂ at 1.2 Å, Hf₂Al₂N₂ at 2.8 Å", "RhSi ends, before relaxing and in one cell of its face, in Si, RhSi at 0.6 Å, Rh at 1.2 Å, Rh at 1.6 Å", "RhSi is chiral, and the search may have laid it in either hand"], "other_endings": [], "bonding": "shortest distance across 2.44 Å (Rh–Al, the film's atom first); contacts within 1.17 times their covalent radii and 0.7 Å of both atoms' shortest: Rh–Al 11.1 per nm² at 2.44–2.74 Å, Si–Hf 13.3 per nm² at 2.55–3.01 Å, Si–Al 3.3 per nm² at 2.57–2.71 Å, Rh–Hf 6.6 per nm² at 2.75–3.24 Å", "structure": {"cell_A": [[0.0, 8.031, 0.0], [-11.257, 0.0, 0.0], [0.0, 0.0, 40.32]], "symbols": "Al Al Hf Hf Hf Hf Hf Hf Al Al N N Hf Hf Hf Hf Al Al Al Al Hf Hf Hf Hf Hf Hf Al Al N N Hf Hf Hf Hf Al Al Al Al Hf Hf Hf Hf Hf Hf Al Al N N Hf Hf Hf Hf Al Al Al Al Hf Hf Hf Hf Hf Hf Al Al N N Hf Hf Hf Hf Al Al Si Rh Si Rh Rh Rh Si Si Si Rh Si Rh Rh Rh Si Si Si Rh Si Rh Rh Rh Si Si Si Rh Si Rh Rh Rh Si Si Si Rh Si Rh Rh Rh Si Si Si Rh Si Rh Rh Rh Si Si Si Rh Si Rh Rh Rh Si Si Si Rh Si Rh Rh Rh Si Si Si Rh Si Rh Rh Rh Si Si Si Rh Si Rh Rh Rh Si Si Si Rh Si Rh Rh Rh Si Si Si Rh Si Rh Rh Rh Si Si", "substrate_atoms": 72, "positions_from_the_learned_potential_A": [[-1.4, 5.57, 6.93], [-4.21, 2.46, 6.93], [-5.63, 0.0, 7.51], [-2.81, 0.0, 7.51], [-4.22, 4.93, 8.32], [-1.41, 3.1, 8.31], [-1.4, 5.83, 9.82], [-4.22, 2.2, 9.82], [-1.41, 0.77, 9.84], [-4.22, 7.26, 9.84], [-5.63, 4.01, 9.86], [-2.81, 4.01, 9.85], [-1.4, 3.11, 11.43], [-4.22, 4.92, 11.43], [-5.63, 0.0, 12.16], [-2.81, 0.0, 12.16], [-4.22, 2.39, 12.65], [-1.41, 5.64, 12.65], [-1.41, 1.62, 13.99], [-4.22, 6.41, 13.99], [-5.63, 4.02, 14.48], [-2.81, 4.02, 14.48], [-4.22, 0.92, 15.23], [-1.42, 7.11, 15.2], [-1.45, 1.82, 16.8], [-4.24, 6.23, 16.89], [-1.4, 4.78, 16.79], [-4.16, 3.27, 16.82], [-5.65, 0.06, 16.86], [-2.83, 7.99, 16.77], [-1.39, 7.13, 18.31], [-4.18, 0.94, 18.32], [-5.57, 3.74, 19.18], [-2.81, 4.25, 19.16], [-4.52, 6.44, 19.84], [-1.56, 1.6, 19.58], [-7.03, 5.57, 6.93], [-9.84, 2.46, 6.93], [-11.26, 0.0, 7.51], [-8.44, 0.0, 7.51], [-9.85, 4.93, 8.32], [-7.03, 3.1, 8.31], [-7.03, 5.83, 9.82], [-9.85, 2.2, 9.82], [-7.04, 0.77, 9.84], [-9.85, 7.26, 9.84], [-11.26, 4.01, 9.86], [-8.44, 4.01, 9.85], [-7.03, 3.11, 11.43], [-9.85, 4.92, 11.43], [0.0, 0.0, 12.16], [-8.44, 0.0, 12.16], [-9.85, 2.39, 12.65], [-7.04, 5.64, 12.65], [-7.04, 1.62, 13.99], [-9.85, 6.41, 13.99], [0.0, 4.02, 14.48], [-8.44, 4.02, 14.48], [-9.85, 0.89, 15.16], [-7.02, 7.14, 15.25], [-7.04, 1.83, 16.81], [-9.83, 6.16, 16.81], [-6.85, 4.83, 16.77], [-10.03, 3.19, 16.73], [-0.03, 7.98, 16.71], [-8.44, 8.02, 16.77], [-7.06, 7.16, 18.44], [-9.97, 0.86, 18.18], [-0.02, 4.06, 19.15], [-8.38, 3.9, 18.74], [-9.59, 6.39, 19.57], [-8.16, 1.18, 20.21], [-8.56, 1.08, 33.39], [-3.29, 4.61, 32.86], [-5.51, 3.74, 32.81], [-7.65, 4.63, 32.17], [-6.8, 1.93, 31.98], [-5.26, 5.71, 31.14], [-9.03, 2.85, 31.41], [-3.77, 3.8, 30.63], [-6.61, 3.77, 30.21], [-5.13, 1.95, 29.58], [-7.42, 1.12, 29.58], [-9.64, 1.95, 28.91], [-4.96, 4.62, 28.54], [-7.2, 3.0, 27.92], [-7.19, 5.49, 27.91], [-5.68, 1.13, 27.31], [-8.49, 1.13, 26.87], [-3.24, 4.64, 26.25], [-5.56, 3.79, 26.26], [-7.73, 4.63, 25.66], [-6.81, 1.94, 25.24], [-5.32, 5.74, 24.51], [-9.06, 2.8, 24.64], [-3.78, 3.81, 23.94], [-6.54, 3.82, 23.59], [-5.1, 1.89, 22.93], [-7.43, 1.08, 22.86], [-9.62, 1.93, 22.23], [-4.89, 4.58, 21.86], [-7.18, 3.12, 21.39], [-7.12, 5.52, 20.85], [-5.63, 1.22, 20.57], [-1.05, 3.76, 33.39], [-7.04, 7.29, 32.86], [-9.26, 6.42, 32.81], [-0.14, 7.31, 32.17], [-10.55, 4.61, 31.98], [-9.02, 0.36, 31.14], [-1.53, 5.53, 31.41], [-7.52, 6.48, 30.63], [-10.36, 6.45, 30.21], [-8.88, 4.62, 29.58], [-11.17, 3.8, 29.58], [-2.14, 4.63, 28.91], [-8.71, 7.29, 28.54], [-10.95, 5.67, 27.92], [-10.95, 0.14, 27.91], [-9.43, 3.81, 27.31], [-0.99, 3.8, 26.87], [-6.99, 7.31, 26.25], [-9.31, 6.47, 26.26], [-0.25, 7.32, 25.62], [-10.58, 4.63, 25.29], [-9.04, 0.34, 24.57], [-1.58, 5.47, 24.61], [-7.51, 6.5, 23.93], [-10.33, 6.52, 23.63], [-8.87, 4.63, 23.13], [-11.21, 3.76, 22.91], [-2.12, 4.52, 22.22], [-8.6, 7.21, 21.88], [-10.99, 5.83, 21.5], [-10.95, 0.22, 20.94], [-9.45, 3.98, 21.04], [-4.81, 6.43, 33.39], [-10.8, 1.94, 32.86], [-1.76, 1.06, 32.81], [-3.89, 1.95, 32.17], [-3.05, 7.29, 31.98], [-1.51, 3.04, 31.14], [-5.28, 0.17, 31.41], [-0.01, 1.13, 30.63], [-2.85, 1.1, 30.21], [-1.38, 7.3, 29.58], [-3.66, 6.48, 29.58], [-5.89, 7.31, 28.91], [-1.2, 1.94, 28.54], [-3.45, 0.32, 27.92], [-3.44, 2.81, 27.91], [-1.93, 6.48, 27.31], [-4.74, 6.48, 26.87], [-10.74, 1.96, 26.25], [-1.81, 1.12, 26.26], [-4.01, 1.97, 25.6], [-3.09, 7.32, 25.3], [-1.57, 3.01, 24.6], [-5.29, 0.14, 24.57], [-0.02, 1.11, 23.98], [-2.85, 1.12, 23.53], [-1.49, 7.24, 23.05], [-3.73, 6.44, 22.77], [-5.86, 7.31, 22.0], [-1.13, 1.87, 22.0], [-3.33, 0.28, 21.14], [-3.47, 2.7, 21.21], [-1.93, 6.33, 20.79]], "relaxed_positions_A": [[-1.4, 5.57, 6.93], [-4.21, 2.46, 6.93], [-5.63, 0.0, 7.51], [-2.81, 0.0, 7.51], [-4.22, 4.93, 8.32], [-1.41, 3.1, 8.31], [-1.4, 5.83, 9.82], [-4.22, 2.2, 9.82], [-1.41, 0.77, 9.84], [-4.22, 7.26, 9.84], [-5.63, 4.01, 9.86], [-2.81, 4.01, 9.85], [-1.4, 3.11, 11.43], [-4.22, 4.92, 11.43], [-5.63, 0.0, 12.16], [-2.81, 0.0, 12.16], [-4.22, 2.39, 12.65], [-1.41, 5.64, 12.65], [-1.41, 1.62, 13.99], [-4.22, 6.41, 13.99], [-5.63, 4.02, 14.48], [-2.81, 4.02, 14.48], [-4.23, 0.91, 15.23], [-1.4, 7.12, 15.21], [-1.46, 1.83, 16.8], [-4.22, 6.23, 16.87], [-1.41, 4.78, 16.78], [-4.21, 3.28, 16.82], [-5.66, 0.06, 16.88], [-2.83, 8.0, 16.79], [-1.39, 7.12, 18.33], [-4.18, 0.92, 18.33], [-5.57, 3.71, 19.27], [-2.8, 4.28, 19.16], [-4.56, 6.46, 19.9], [-1.57, 1.62, 19.6], [-7.03, 5.57, 6.93], [-9.84, 2.46, 6.93], [-11.26, 0.0, 7.51], [-8.44, 0.0, 7.51], [-9.85, 4.93, 8.32], [-7.03, 3.1, 8.31], [-7.03, 5.83, 9.82], [-9.85, 2.2, 9.82], [-7.04, 0.77, 9.84], [-9.85, 7.26, 9.84], [-11.26, 4.01, 9.86], [-8.44, 4.01, 9.85], [-7.03, 3.11, 11.43], [-9.85, 4.92, 11.43], [0.0, 0.0, 12.16], [-8.44, 0.0, 12.16], [-9.85, 2.39, 12.65], [-7.04, 5.64, 12.65], [-7.04, 1.62, 13.99], [-9.85, 6.41, 13.99], [0.0, 4.02, 14.48], [-8.44, 4.02, 14.48], [-9.86, 0.89, 15.18], [-7.03, 7.14, 15.24], [-7.06, 1.82, 16.8], [-9.83, 6.17, 16.82], [-6.84, 4.8, 16.78], [-10.0, 3.2, 16.72], [-0.03, 8.0, 16.73], [-8.45, 8.03, 16.78], [-7.08, 7.15, 18.41], [-10.01, 0.87, 18.22], [-0.0, 4.03, 19.12], [-8.38, 3.89, 18.76], [-9.58, 6.4, 19.6], [-8.16, 1.16, 20.23], [-8.55, 1.08, 33.46], [-3.29, 4.61, 32.93], [-5.5, 3.74, 32.87], [-7.64, 4.63, 32.24], [-6.8, 1.93, 32.04], [-5.26, 5.71, 31.21], [-9.03, 2.85, 31.48], [-3.76, 3.8, 30.69], [-6.6, 3.77, 30.27], [-5.12, 1.95, 29.64], [-7.41, 1.12, 29.64], [-9.64, 1.95, 28.97], [-4.95, 4.61, 28.6], [-7.19, 2.99, 27.99], [-7.19, 5.49, 27.98], [-5.67, 1.13, 27.38], [-8.49, 1.12, 26.93], [-3.23, 4.64, 26.32], [-5.55, 3.79, 26.32], [-7.73, 4.62, 25.72], [-6.8, 1.93, 25.29], [-5.31, 5.7, 24.59], [-9.05, 2.8, 24.69], [-3.79, 3.81, 24.0], [-6.55, 3.82, 23.62], [-5.11, 1.93, 22.95], [-7.44, 1.08, 22.92], [-9.63, 1.91, 22.28], [-4.89, 4.63, 21.88], [-7.2, 3.12, 21.41], [-7.11, 5.55, 20.9], [-5.61, 1.2, 20.61], [-1.05, 3.76, 33.46], [-7.04, 7.29, 32.93], [-9.26, 6.42, 32.87], [-0.14, 7.3, 32.24], [-10.55, 4.61, 32.04], [-9.01, 0.36, 31.21], [-1.52, 5.52, 31.48], [-7.51, 6.48, 30.69], [-10.35, 6.45, 30.27], [-8.88, 4.62, 29.64], [-11.16, 3.8, 29.64], [-2.13, 4.63, 28.97], [-8.7, 7.29, 28.6], [-10.95, 5.67, 27.99], [-10.94, 0.13, 27.98], [-9.43, 3.81, 27.38], [-0.98, 3.8, 26.93], [-6.98, 7.31, 26.32], [-9.31, 6.47, 26.32], [-0.24, 7.32, 25.68], [-10.58, 4.63, 25.34], [-9.04, 0.32, 24.62], [-1.56, 5.49, 24.66], [-7.52, 6.5, 23.98], [-10.34, 6.51, 23.63], [-8.86, 4.62, 23.17], [-11.22, 3.8, 22.97], [-2.14, 4.55, 22.31], [-8.61, 7.21, 21.89], [-11.05, 5.83, 21.45], [-10.96, 0.23, 20.99], [-9.47, 3.94, 21.07], [-4.8, 6.43, 33.46], [-10.79, 1.93, 32.93], [-1.75, 1.06, 32.87], [-3.89, 1.95, 32.24], [-3.04, 7.29, 32.04], [-1.51, 3.04, 31.21], [-5.27, 0.17, 31.48], [-0.01, 1.13, 30.69], [-2.85, 1.1, 30.27], [-1.37, 7.3, 29.64], [-3.66, 6.47, 29.64], [-5.88, 7.3, 28.97], [-1.2, 1.94, 28.6], [-3.44, 0.32, 27.99], [-3.43, 2.81, 27.98], [-1.92, 6.48, 27.38], [-4.73, 6.48, 26.93], [-10.73, 1.96, 26.32], [-1.8, 1.12, 26.32], [-4.0, 1.97, 25.65], [-3.08, 7.32, 25.32], [-1.56, 3.01, 24.65], [-5.29, 0.14, 24.61], [-0.03, 1.12, 24.02], [-2.85, 1.15, 23.56], [-1.45, 7.29, 23.06], [-3.72, 6.48, 22.89], [-5.86, 7.34, 22.14], [-1.13, 1.92, 22.0], [-3.33, 0.29, 21.15], [-3.48, 2.75, 21.22], [-2.01, 6.33, 20.82]], "largest_force_eV_per_A": 0.033}, "notes_on_the_results": {"warnings": ["The joined cell has rearranged, moving an atom of Al in Hf₅Al₃N by 1.4 Å, and another search could end elsewhere.", "The crystals have begun to react or mix, and the values include that. These atoms have lost at least half of their shortest bonds to their own crystal, and are bonded to the other: 1 Al of Hf₅Al₃N (from Hf to Rh)."]}, "run_times": ["structure search with the learned potential PET-MAD and D3 (168 atoms): 335 s on 16 vCPUs (AMD EPYC).", "r²SCAN+rVV10 relaxation of a slab in our DFT code, 3 runs (72 to 168 atoms): 126 to 430 s each on 16 vCPUs (AMD EPYC, Intel Xeon).", "r²SCAN+rVV10 single point of a slab in our DFT code (168 atoms): 385 s on 60 vCPUs (Intel Xeon).", "r²SCAN+rVV10 single point of a slab in our DFT code, 2 runs (72 to 96 atoms): 119 to 143 s each on 16 vCPUs (AMD EPYC)."]}